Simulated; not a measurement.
{"formula": "SnSbF5", "space_group": "Pbcm", "property": "Mössbauer parameters", "of": {"nucleus": "121Sb"}, "method": {"name": "r²SCAN+rVV10", "program": "dft", "known_error": "In our tests its isomer shifts missed 16 measured ones by 0.5 mm/s on average, and its quadrupole couplings missed 83 measured ones of various elements, three of them Sb's, by 10% in the median."}, "notes": ["The parameters are for atoms at rest. Velocities are for the γ ray of 37.13 keV. The coupling is eQVzz, for the ground level's tabulated quadrupole moment Q of −543 mb (Stone, IAEA, INDC(NDS)-0833, 2021).", "The isomer shift is against InSb, from the density at the nucleus by a straight line that is fitted to the measured shifts of 16 sites. In our tests that line put InSb itself at +0.47 mm/s, and not at zero. How well it ranks similar crystals hasn't been tested.", "Spin–orbit coupling is left out, which can move the gradients at and beside Sn and Sb. In our tests it moved some heavy elements' by next to nothing, and Bi's in Bi₂Se₃ by over half.", "The remaining notes are on the crystal's structure and ground state.", "The gap of a halide in r²SCAN+rVV10 is typically 25 to 35% too narrow, by our tests."], "caution": "The crystal's structure or ground state is in some doubt; see the notes after the results.", "structure": {"cell": {"a": 4.642, "b": 8.894, "c": 10.752}, "sites": [["Sn", "4c", 0.0116, 0.25, 0], ["Sb", "4d", 0.4537, 0.5211, 0.25], ["F", "4d", 0.1915, 0.693, 0.25], ["F", "8e", 0.1524, 0.0411, 0.615], ["F", "8e", 0.3649, 0.1672, 0.1094]], "relaxed_in": "r²SCAN+rVV10", "starting_structure": "a guess, made by putting other elements into another crystal's structure, and relaxing or resizing it with learned potentials"}, "values": {"sites": {"Sb": {"isomer_shift_mm_per_s": -6.66, "quadrupole_coupling_mm_per_s": 14.8, "Vzz_1e21_V_per_m2": -33.8, "asymmetry": 0.04, "Vzz_axis": "towards a neighbouring F"}}}, "ground_state": {"method": "r²SCAN+rVV10", "program": "dft", "energy_above_hull_meV_per_atom": 0, "magnetic_order": "none"}, "notes_on_the_results": {"notes": ["By Löwdin's projections, Sb's valence shell holds 1.77 s and 1.52 p electrons, of which the p orbital along the axis of Vzz holds 0.66 electrons, and the two across it 0.43 each on average. These counts move charge from anions to cations, so they compare only between sites with like neighbours, and to about 0.03 electron. In our tests such counts followed large changes of a gradient, but not always those of about 10%. In a few test crystals an s electron was worth about −19 mm/s of shift, and a p electron +1.", "The remaining notes are on the crystal's structure and ground state.", "Learned potentials relaxed some other structures of this formula and put them higher, and DFT didn't calculate them, so one may still be lower."]}, "run_times": {"this_property": ["r²SCAN+rVV10 single point with electric field gradients (28 atoms, 96 k-points): 14 s on 16 vCPUs (AMD EPYC).", "r²SCAN+rVV10 single point (28 atoms, 96 k-points): 20 s on 16 vCPUs (AMD EPYC).", "Together these used 9.1 vCPU-minutes."]}}